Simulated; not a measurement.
{"formula": "Ca2Sn", "space_group": "Pnma", "property": "point defect", "of": {"defect": "Fe on Ca's site", "site": ["Ca", "4c", 0.1574, 0.25, 0.5715]}, "method": {"name": "HSE06 supercell at one k-point, with the atoms held where r²SCAN left them after a search in PBEsol, and corrected for its size", "program": "VASP 6.6.1, with our DFT code for the band gap and the permittivities, our DFT code for the step to the valence-band top, and pydefect 0.10.1 for the correction", "known_error": "Twelve levels of V to Ni in five semiconductors, none an oxide or halide, lay 0.2 eV too near the valence band on average and up to 0.75. Any check of this hybrid's levels against measurement, here or in the notes, used r²SCAN's step from the supercell's highest filled level to the valence-band top. None was repeated with the hybrid's own step, which is used here. That step is calculated in our DFT code, and is taken to be the same in VASP."}, "notes": ["Where Fe has a partly filled d or f shell, its levels are less sure, since its structures and spins come from semilocal functionals, and a hybrid too can misplace such a shell.", "An electron that might trap itself beside it wasn't sought. Only the nearest neighbours are listed, so longer bonds may be left out."], "caution": "Some of these results are doubtful; see the notes after them.", "values": {"host_band_gap_eV": 0.39, "stable_charges": [0, -1], "transition_levels": [{"charges": "0/-1", "above_valence_band_eV": 0.31, "below_conduction_band_eV": 0.08}]}, "structure": {"cell": {"a": 7.926, "b": 5.067, "c": 9.532}, "sites": [["Ca", "4c", 0.0216, 0.25, 0.1839], ["Ca", "4c", 0.1574, 0.25, 0.5715], ["Sn", "4c", 0.2508, 0.25, 0.8921]], "relaxed_in": "r²SCAN", "starting_structure": "a calculated one from the Materials Project"}, "ground_state": {"method": "r²SCAN", "program": "our DFT code", "energy_above_hull_meV_per_atom": 0, "magnetic_order": "none"}, "notes_on_the_results": {"notes": ["Charges from +2 to −2 were calculated, in a supercell of 48 atoms whose images lie 12.4 Å apart. There, at one mean-value k-point, away from Γ, VASP relaxed 28 defect structures with PBEsol, and then, with r²SCAN, the best at each charge that the defect held. A relaxation stops, often at its first step in the second functional, once it is predicted to gain under 4 meV more in the first or 8 meV in the second, and that gain is counted. One that runs out of steps may have up to 50 meV left. The size correction (after Kumagai and Oba) uses a static permittivity of 22 to 26 by axis, from our DFT code's perturbation theory with r²SCAN. That functional gives this crystal a direct gap of only 0.31 eV, so the permittivity is a rough one, from a coarse k-mesh that avoids the points of high symmetry. Of two sites it is on the one that is lowest at a charge of 0, by 0.57 eV in PBEsol. Its other charges were started only there, and on another site its levels may differ.", "VASP then ran HSE06 on four of the defect's structures and on the perfect cell, with the atoms held. Those are the states that were stable in r²SCAN or might become so, with any other spin that lay lowest in PBEsol but that neither of the two could hold, and the hybrid hasn't tested any other charge. The valence-band top is the perfect cell's highest level, moved by HSE06's own step from its k-point to the true top, and the gap of 0.4 eV is HSE06's by our DFT code. These values leave out spin–orbit coupling, which hardly changes the ground state's gap. The step from the perfect cell's highest filled level to the valence-band top is 0.22 eV, by two HSE06 runs in our DFT code on r²SCAN's structures: the perfect supercell at its one k-point, and the crystal's own cell on a k-mesh. Having only one k-point shifts that level, usually downwards through the exact exchange, and counting the step from it cancels that error.", "As the Fermi level rises through the gap, the defect's charge goes from 0 to −1. (0/−1) lies 0.31 eV above the valence-band top and 0.08 eV below the conduction-band bottom. No positive state was found to be stable in the gap (though the crossing (+1/0) lies only 0.19 eV inside the valence band).", "Counting from the valence-band top, the study from r²SCAN's energies, in the same gap, has (0/−1) at 0.21 eV.", "At a charge of 0, with four unpaired electrons and 97% of the atoms' spin on one Fe, it has 4 Sn at 2.86 to 3.02 Å and 7 Ca at 3.46 to 3.83 Å, where Ca had 4 Sn at 3.14 to 3.24 Å and 7 Ca at 3.72 to 3.81 Å, and lies 0.3 Å off the site. At a charge of −1, with three unpaired electrons and 97% of the atoms' spin on one Fe, it has 3 Sn at 2.85 to 2.88 Å and 6 Ca at 3.23 to 3.77 Å, where Ca had 4 Sn at 3.14 to 3.24 Å and 7 Ca at 3.72 to 3.81 Å (of which 2 Ca are now 3.96 to 4.04 Å away and 1 Sn is now 3.57 Å away), and lies 0.6 Å off the site.", "In HSE06 some of the charge is in a band at a charge of +2, so that state is left out.", "The level (0/−1) lies so near the conduction-band bottom that the charge −1 may not be stable.", "The remaining notes are on the crystal's structure and ground state.", "In r²SCAN, a gap as narrow as this crystal's is often half the real one, or less."]}, "run_times": {"this_property": ["Our DFT code, r²SCAN single point (12 atoms, 45 k-points): 11 s on 4 vCPUs (AMD EPYC).", "Our DFT code, HSE06 single point with band energies (12 atoms, 54 k-points, bands at 3 k-points): 4.5 min on 16 vCPUs (AMD EPYC).", "Our DFT code, r²SCAN single point with band energies (12 atoms, 54 k-points, bands at 4 k-points): 12 s on 4 vCPUs (AMD EPYC).", "Our DFT code, r²SCAN DFPT permittivity and Born charges with their ground state (12 atoms, 45 k-points): 3.5 min on 16 vCPUs (AMD EPYC).", "Our DFT code, r²SCAN DFPT Γ-point phonons with their ground state (12 atoms, 45 k-points): 17 min on 16 vCPUs (AMD EPYC).", "pydefect, finite-size charge corrections, 30 runs: 2 to 3 s each on 4 vCPUs (AMD EPYC), summing to 68 s.", "Our DFT code, HSE06 single point of the perfect supercell for the step to the valence-band top (48 atoms, 1 k-point): 13 s on 16 vCPUs (Intel Xeon).", "Our DFT code, HSE06 single point with band edges for the step to the valence-band top (12 atoms, 60 k-points): 20 s on 16 vCPUs (Intel Xeon).", "Its runs, timed or not, include those on the perfect crystal, and the semilocal search for the defect's structures."]}}